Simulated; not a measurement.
{"formula": "CdTe", "space_group": "F-43m", "property": "the elastic constants, and the bulk, shear and Young's moduli", "method": {"name": "small strains, starting from the crystal as relaxed in revPBE", "program": "our DFT code", "run_in": "revPBE", "as_run": ["Our DFT code strained the relaxed crystal, in revPBE."], "in_general": "The cell is strained slightly along each independent direction, its atoms are relaxed, and the elastic constants are read from the stresses, in the ground state's own method and magnetic order. The moduli are Hill's means for a dense polycrystal at 0 K. They say how a perfect crystal gives at first, and nothing of when it yields or breaks. Our DFT code, VASP or ABINIT gives the forces and stresses, and our own scripts fit the constants to them. Outside our DFT code they also relax the atoms, and they correct VASP's stress for its cutoff."}, "notes": ["Our DFT code strained the relaxed crystal, in revPBE."], "values": {"bulk_modulus_in_GPa": 31, "shear_modulus_in_GPa": 13, "Young's_modulus_in_GPa": 34}, "structure": {"cell": {"a": 6.691}, "sites": [["Cd", "4a", 0, 0, 0], ["Te", "4c", 0.25, 0.25, 0.25]], "relaxed_in": "revPBE", "starting_structure": "a measured one from the Crystallography Open Database"}, "notes_on_the_results": {"notes": ["Elastic constants in GPa (atoms relaxed under strains of about 1%): C₁₁ = 42.3, C₁₂ = 26.0, C₄₄ = 17.9.", "A polycrystal, by Hill's mean: bulk modulus 31.4 GPa, shear modulus 13.1 GPa, Young's modulus 34.4 GPa, Poisson's ratio 0.32."]}, "run_times": {"this_calculation": ["Our DFT code, revPBE relaxation in a fixed cell for the elastic constants, 2 runs (2 atoms, 9×9×9 k-mesh, 3 steps): 12 to 13 s each on 4 vCPUs (Intel Xeon)."]}}